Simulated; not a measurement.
{"formula": "MgFe2Mo2O8Cl2", "space_group": "C2/m", "property": "altermagnetism and spin splitting", "method": {"name": "r²SCAN+U (U = 2.5 eV on Fe and 2.7 eV on Mo)", "program": "dft", "known_error": "Its classing of a given order agreed with a second analysis for all 137 antiferromagnets in our tests, so it is as sure as the calculated order and structure."}, "notes": ["The remaining notes are on the crystal's structure and ground state.", "In our tests on oxides, the gap in r²SCAN with a U missed measured ones by 0.5 eV on average, and was about as often too wide as too narrow.", "r²SCAN+U can choose the wrong magnetic order, or give one to a crystal that really has none."], "structure": {"cell": {"a": 9.912, "b": 9.901, "c": 5.118, "beta": 91.63}, "sites": [["Mg", "2a", 0, 0, 0], ["Fe", "4i", 0.2515, 0, 0.3153], ["Mo", "4h", 0, 0.2417, 0.5], ["O", "8j", 0.0809, 0.1356, 0.267], ["O", "8j", 0.1199, 0.343, 0.6609], ["Cl", "4i", 0.2302, 0, 0.8097]], "relaxed_in": "r²SCAN+U (U = 2.5 eV on Fe and 2.7 eV on Mo)", "starting_structure": "a calculated one from the Materials Project"}, "values": {"is_altermagnet": false, "largest_spin_moment_within_a_sphere_μB": 3.4}, "ground_state": {"method": "r²SCAN+U", "program": "dft", "energy_above_hull_meV_per_atom": 17, "magnetic_order": "antiferromagnetic"}, "notes_on_the_results": {"notes": ["In the calculated order, spins are opposed in all of the Fe–Fe pairs at 5.12 Å and in all at 5.23 Å. The real crystal's pattern can be another.", "It isn't an altermagnet, since a translation takes one spin's atoms to the other's, which makes the two spins' bands the same at every k-point. None of the orders that were searched is one."]}}